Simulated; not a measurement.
{"formula": "Ba3NF3", "space_group": "P2_1/m", "property": "point defect", "of": {"defect": "F vacancy", "site": ["F", "2e", 0.6478, 0.25, 0.6053]}, "method": {"name": "DD-RSH-CAM supercell at one k-point, with the atoms held where r²SCAN left them after a search in PBEsol, and corrected for its size", "program": "VASP 6.6.1, with our DFT code for the band gap and the permittivities, and pydefect 0.10.1 for the correction", "known_error": "Seven anion vacancies' levels were 0.2 eV from measured ones on average."}, "notes": ["The remaining notes are on the crystal's structure and ground state.", "The gap in r²SCAN is typically 20 to 30% too narrow, by our tests."], "caution": "Some of these results are doubtful; see the notes after them.", "values": {"stable_charges": null, "transition_levels": null}, "structure": {"cell": {"a": 7.602, "b": 4.052, "c": 10.602, "beta": 102.14}, "sites": [["Ba", "2e", 0.0831, 0.25, 0.3677], ["Ba", "2e", 0.2247, 0.25, 0.9244], ["Ba", "2e", 0.5933, 0.25, 0.3453], ["N", "2e", 0.1675, 0.25, 0.657], ["F", "2e", 0.0103, 0.25, 0.108], ["F", "2e", 0.5544, 0.25, 0.0977], ["F", "2e", 0.6478, 0.25, 0.6053]], "relaxed_in": "r²SCAN", "starting_structure": "a calculated one from the Alexandria database"}, "ground_state": {"method": "r²SCAN", "program": "our DFT code", "energy_above_hull_meV_per_atom": 41, "magnetic_order": "none"}, "notes_on_the_results": {"notes": ["Charges from +1 to −1 were calculated, in a supercell of 56 atoms whose images lie 11.1 Å apart. There, at one mean-value k-point, away from Γ, VASP relaxed seven defect structures with PBEsol, and then, with r²SCAN, the best at each charge that the defect held. A relaxation stops, often at its first step in the second functional, once it is predicted to gain under 4 meV more in the first or 8 meV in the second, and that gain is counted. One that runs out of steps may have up to 50 meV left. The size correction (after Kumagai and Oba) uses a static permittivity of 14 to 37 by axis. Of three sites it is on the one that is lowest at a charge of +1, by 0.01 and 0.13 eV in PBEsol. Its other charges were started only there, and on another site its levels may differ.", "VASP then ran DD-RSH-CAM on three of the defect's structures and on the perfect cell, with the atoms held. Those are the states that were stable in r²SCAN or might become so, and the hybrid hasn't tested any other charge. The valence-band top is the perfect cell's highest level, moved by r²SCAN's step from its k-point to the true top, and the gap of 3.5 eV is DD-RSH-CAM's by our DFT code. DD-RSH-CAM's share of exact exchange falls from 100% at short range to 28% at long range, which is the inverse of the crystal's electronic permittivity, and is half way between at 0.4 Å.", "Its levels in DD-RSH-CAM aren't settled, since at a charge of −1 a carrier has a wide orbital, which in so small a cell gains up to 0.5 eV too much by exchange with itself.", "Counting from the valence-band top, the study from r²SCAN's energies, in HSE06's gap of 2.3 eV, has (+1/0) at 1.32 eV. That puts (+1/0) 0.96 eV below HSE06's conduction-band bottom.", "These further numbers aren't settled. By DD-RSH-CAM's own states, at +1, 0 and −1, (+1/0) lies 1.45 eV below the conduction-band bottom, and (0/−1) lies 0.44 eV below the conduction-band bottom. The energy of so spread an electron depends on the cell. At its one k-point, the perfect crystal's lowest empty level lies 0.32 eV above the conduction-band bottom, and the electron gains up to 0.45 eV by exchange with itself."]}, "run_times": {"this_property": ["Our DFT code, r²SCAN DFPT permittivity and Born charges with their ground state (14 atoms, 48 k-points, further k-points of its own for the field's response): 20 s on 16 vCPUs (AMD EPYC).", "Our DFT code, RPA@r²SCAN dielectric matrix at one q-point with its ground state (14 atoms, 2 k-points, 1,332 empty bands, 150 eV screening cutoff): 43 s on 16 vCPUs (Intel Xeon).", "Our DFT code, DD-RSH-CAM single point (14 atoms, 30 k-points): 2.6 min on 16 vCPUs (Intel Xeon).", "Our DFT code, DD-RSH-CAM's screened stand-in single point with band energies (14 atoms, 30 k-points, bands at 5 k-points): 4.3 min on 16 vCPUs (Intel Xeon).", "Our DFT code, r²SCAN single point (14 atoms, 30 k-points): 10 s on 4 vCPUs (Intel Xeon).", "Our DFT code, HSE06 single point with band energies (14 atoms, 30 k-points, bands at 5 k-points): 84 s on 16 vCPUs (AMD EPYC).", "Our DFT code, r²SCAN single point with band energies (14 atoms, 70 k-points, bands at 4 k-points): 17 s on 4 vCPUs (Intel Xeon).", "Our DFT code, r²SCAN DFPT Γ-point phonons, permittivity and Born charges with their ground state (14 atoms, 48 k-points, further k-points of its own for the field's response): 52 s on 16 vCPUs (AMD EPYC).", "pydefect, finite-size charge corrections, 9 runs: 2 to 4 s each on 4 vCPUs, summing to 23 s.", "Its runs, timed or not, include those on the perfect crystal, and the semilocal search for the defect's structures."]}}